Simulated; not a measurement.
{"formula": "HfCo", "space_group": "Pm-3m", "property": "relaxed structure and ground state", "method": {"name": "r²SCAN+D3", "program": "dft", "in_general": "The crystal is relaxed with density functional theory in a plane-wave PAW code, using r²SCAN+D3, with spin. That is r²SCAN, a meta-GGA functional, with the D3(BJ) correction for dispersion forces. DFT starts from a learned potential's guess (PET-MAD or PET-OMat) where that lies near the starting structure, and from the starting structure too where the guess goes far. A few collinear magnetic orders are tried wherever a moment survives, and the relaxation keeps the starting symmetry unless such an order lowers it. All this is at 0 K, for perfectly ordered crystals, without zero-point energy, spin–orbit coupling or a Hubbard U. D3 adds an attraction between pairs of atoms, whose strength goes by their elements and their numbers of neighbours. It is used with Becke–Johnson damping and without its three-body term. D4 has one, but its pair terms differ too, since they depend on charges and have other fitted numbers. In the binding between layers, chains or molecules, that difference outweighed the triples in about half of 38 crystals that we compared. For some elements the pairs' strength can change abruptly with the number of neighbours, which put steps of up to 75 meV per atom in the energies of their measured crystals as we scaled the cells. Such steps turned up with Cr, Mn, Fe, Co, Ni, Ge, Mo, Tc, Ru, Pd, In, Sn, W, Re, Tl and Pb, though seldom with some of them.", "caveats": ["In our tests, without D3, r²SCAN made most magnetic metals' net moments too large, a few by over half. A weak moment can be several times too large, and even a large one may not be real.", "r²SCAN puts the magnetic metals Cr, Fe and Co too low in energy beside many of their compounds, so one that has been made can seem unstable, most of all where that element is among its competing phases. In our tests, the formation energies of CoSb, Co₂P, Zr₂Co, HfCo₂, FeGe, FeSi and Cr₃Si lay about 0.1 to 0.2 eV per atom above measured ones, but those of Pt's alloys with Cr or Fe (CrPt₃, FePt, FePt₃ and Fe₃Pt) lay about as far below."]}, "notes": ["r²SCAN puts the magnetic metals Cr, Fe and Co too low in energy beside many of their compounds, so one that has been made can seem unstable, most of all where that element is among its competing phases. In our tests, the formation energies of CoSb, Co₂P, Zr₂Co, HfCo₂, FeGe, FeSi and Cr₃Si lay about 0.1 to 0.2 eV per atom above measured ones, but those of Pt's alloys with Cr or Fe (CrPt₃, FePt, FePt₃ and Fe₃Pt) lay about as far below.", "In our tests, without D3, r²SCAN made most magnetic metals' net moments too large, a few by over half. A weak moment can be several times too large, and even a large one may not be real.", "The dispersion term of r²SCAN+D3 can change abruptly with an atom's number of neighbours. As we scaled measured crystals' cells, this put steps of up to 15 meV per atom in the energies of some with Co. We didn't check this crystal or its elements' references for such a step. One could make its cell and energy wrong."], "structure": {"cell": {"a": 3.154}, "sites": [["Hf", "1a", 0, 0, 0], ["Co", "1b", 0.5, 0.5, 0.5]], "relaxed_in": "r²SCAN+D3", "starting_structure": "a measured one from the Crystallography Open Database", "before_relaxation": {"space_group": "Pm-3m", "cell": {"a": 3.164}, "sites": [["Hf", "1a", 0, 0, 0], ["Co", "1b", 0.5, 0.5, 0.5]]}}, "values": {"volume_Å3_per_atom": 15.69, "density_g_per_cm3": 12.56, "formation_energy_eV_per_atom": -0.418, "band_gap_eV": 0.0, "magnetic_order": "ferromagnetic", "net_spin_moment_μB_per_formula_unit": 0.97, "largest_atomic_spin_moment_μB": 1.41}, "measured": ["Measured at an unlisted temperature: a = 3.164 Å (Journal of the Less-Common Metals 64, 277, 1979; COD 1525530). The relaxed volume is 0.9% smaller."], "notes_on_the_results": {"notes": ["Relaxed HfCo: space group Pm-3m, 2 atoms in the primitive cell, 15.69 Å³ per atom, 12.56 g/cm³", "Neighbours: Hf has 8 Co at 2.73 Å and 6 Hf at 3.15 Å. Co has 8 Hf at 2.73 Å and 6 Co at 3.15 Å.", "Formation energy: −0.418 eV per atom, from hcp Hf (space group P6_3/mmc) and ferromagnetic fcc Co (space group Fm-3m; r²SCAN+D3 puts this form 24 meV per atom lower than hcp Co).", "Magnetism: ferromagnetic, with a net moment of 0.97 μB per formula unit (μ₀M = 0.359 T). The moments within atomic spheres, whose radii are about 0.4 of each atom's shortest bond and so grow with it, are Hf −0.17, Co 1.41 μB.", "This is the lowest state found from seven collinear starts. On the structure relaxed from parallel spins, rougher runs with fewer k-points give the states these energies in meV per Co, by the share of Co–Co pairs that are opposed: parallel, 0; 1/6 at 3.15 Å, +40; 1/3 at 3.15 Å, +105; half at 3.15 Å, +140; all at 3.15 Å, +163. With each relaxed and with the full k-points, the best other state lies 33 meV per Co higher. The best other state turns over less often than the simplest orders do, as with two layers up and two down, or unevenly, as with one spin in four. The lowest of those simplest orders lies at +104 meV per Co with the full k-points. The list leaves out further states, from +144 up.", "Band gap (r²SCAN+D3): none, so it is a metal. The density of states at the Fermi level, averaged over about 0.1 eV, is 0.38 per eV per atom. Its spin polarisation is 63%, in favour of the majority spin."]}, "run_times": {"this_calculation": ["r²SCAN+D3 single point, 9 runs: from 2 s (2 atoms, 250 k-points, spin-polarised) to 20 s (8 atoms, 512 k-points, spin-polarised, light settings) on 4 vCPUs, summing to 86 s.", "r²SCAN+D3 single point (8 atoms, 1,728 k-points, spin-polarised): 39 s on 16 vCPUs (Intel Xeon).", "r²SCAN+D3 relaxation, 2 runs (2 atoms, spin-polarised, 4 steps): 16 s (2,916 k-points) and 49 s (6,912 k-points) on 4 vCPUs.", "r²SCAN+D3 relaxation, 2 runs (spin-polarised, 7 steps): 32 s (8 atoms, 288 k-points) and 80 s (4 atoms, 3,388 k-points) on 16 vCPUs (AMD EPYC).", "r²SCAN+D3 single point with band energies (2 atoms, 6,912 k-points, bands at 231 k-points, spin-polarised): 11 s on 4 vCPUs (AMD EPYC).", "s-dftd3, D3 dispersion energies at several volumes (2 atoms): 1 s on 4 vCPUs (AMD EPYC).", "Together these used 51 vCPU-minutes."]}}